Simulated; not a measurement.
{"formula": "Ba2SnN2", "space_group": "Cmce", "property": "orbital make-up of the electronic states", "method": {"name": "r²SCAN, with Löwdin's projections of the states", "program": "our DFT code", "known_error": "In our tests on 61 crystals, our DFT code and VASP agreed within 0.05 eV on a centre and 1 point on a share nine times in ten, but another choice of orbitals often changes a share by 10 to 60% of itself, and typically moves a centre by 0.1 eV, or by 0.3 for an early metal's d and 0.7 for a metal's p."}, "notes": ["Our DFT code projects the states on free atoms' orbitals, made orthogonal by Löwdin's method, and our own script averages over energy, so counts and shares are approximate.", "A shell's centre is the mean energy of the middle 80% of its filled states, over all its element's atoms, and its marks are the means around their 10% and 90% points. Its count includes its share of the bonds, so a formally empty shell has one too.", "What a shell has below the lowest energy that is counted, as in the 2s bands of N, O and F, is left out, so its count can be short.", "Energies are from the Fermi level, and states are counted down to −12 eV, or −17 for Ba 5p and Sn 5s. A shell may have gaps between its marks, so its centre is a mean and needn't be a level. Weight in a distant band can pull a mark far out, and the centre too.", "Densities of states are of both spins, and are converged to about 5%, except beside narrow peaks and in dips. Those at the Fermi level are averaged over about 0.1 eV, so beside a steep edge they take in its tail.", "The rest of the states lies in shells that aren't named, such as most elements' outer s, or in no orbital, as between the atoms. Most metals' empty p shells aren't projected on, so their neighbours' counts and shares take in part of that weight.", "The empty d shell of Ba is projected on for the shares, and not for the counts.", "The d shell of Ba is wide enough to take in part of the neighbours' states, so its weight at the Fermi level can be too high.", "These states are calculated without spin–orbit coupling, which would split Ba 5p and Sn 5p."], "caution": "The crystal's structure or ground state is in some doubt; see the notes after the results.", "structure": {"cell": {"a": 5.766, "b": 12.38, "c": 13.362}, "sites": [["Ba", "8f", 0, 0.042, 0.1433], ["Ba", "8f", 0, 0.1452, 0.5492], ["Sn", "8f", 0, 0.245, 0.3155], ["N", "8f", 0, 0.0813, 0.3558], ["N", "8f", 0, 0.1603, 0.9435]], "relaxed_in": "r²SCAN", "starting_structure": "a calculated one from the Alexandria database"}, "values": {"filled_shells": {"Ba 5p": {"electrons_per_atom": 5.9, "centre_eV": -12.9, "lower_mark_eV": -14.2, "upper_mark_eV": -11.9}, "Sn 5s": {"electrons_per_atom": 1.4, "centre_eV": -7.24, "lower_mark_eV": -14.0, "upper_mark_eV": -3.3}, "Sn 5p": {"electrons_per_atom": 2.0, "centre_eV": -2.77, "lower_mark_eV": -5.3, "upper_mark_eV": -1.3}, "N 2p": {"electrons_per_atom": 4.5, "centre_eV": -1.91, "lower_mark_eV": -3.7, "upper_mark_eV": -1.0}}, "states_at_the_fermi_level_per_eV_per_atom": 0.066, "mean_states_per_eV_per_atom_in_ranges_from_the_fermi_level": {"−1.5 to 0 eV": 0.59, "−0.3 to 0 eV": 0.078, "0 to 0.3 eV": 0.096, "0 to 1.5 eV": 0.14}, "shares_at_the_fermi_level_percent": {"N 2p": 50, "Sn 5p": 20, "Ba 5d": 18, "Sn 5s": 6, "the rest": 6}, "states_at_the_fermi_level_per_eV_per_atom_of_its_element": {"Ba 5d": 0.029, "Sn 5s": 0.019, "Sn 5p": 0.065, "N 2p": 0.083}}, "ground_state": {"method": "r²SCAN", "program": "our DFT code", "energy_above_hull_meV_per_atom": 137, "magnetic_order": "none"}, "notes_on_the_results": {"notes": ["Within 1.5 eV of the Fermi level the density of states, per eV and atom and averaged over about 0.1 eV, is highest (1.36) at −1.25 eV. It stays above half of that from −2.18 to −0.88 eV, which reaches beyond those 1.5 eV. Within 1.5 eV of the Fermi level it is lowest (0.053) at −0.05 eV.", "The remaining notes are on the crystal's structure and ground state.", "The ground state's bands, in r²SCAN, touch or overlap only slightly, and that functional can close a real gap."]}, "run_times": {"this_property": ["Our DFT code, r²SCAN single point with density of states, 2 runs (20 atoms, 147 k-points, 845-point k-mesh for the density of states): 2.0 to 2.4 min each on 16 vCPUs (Intel Xeon).", "Of these, the runs added for the analysis of the shells (methods run: r²SCAN) used 32 vCPU-minutes.", "Of these, the runs added for the analysis of the Fermi level (methods run: r²SCAN) used 38 vCPU-minutes.", "A calculation may also rest on runs that weren't added for it."]}}